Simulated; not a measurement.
{"formula": "YRh4Al8", "space_group": "I4/mmm", "property": "relaxed structure and formation energy", "method": {"name": "r²SCAN", "program": "dft", "known_error": "On alloys and other crystals with few anions or none in our tests, it missed measured formation enthalpies by 0.05 eV per atom and volumes by 1.5% on average. Its competing phases and elements may have used any of our builds. Put on one zero, their energies agreed within 0.13 meV per atom in nine of ten, but about one magnetic run in fifty ended in another state."}, "notes": ["A learned potential took the relaxation's first steps, and DFT finished it. No distortion of lower symmetry was looked for, except any that an order of spins or orbitals brings, so the crystal may be unstable against one.", "The hull is built from a list of measured and predicted phases of these elements, in the same method. Most of those were relaxed by a learned potential and then loosely by DFT, which in a few left the potential's cell as it was.", "In our tests the cohesive energies of 22 transition metals missed by 0.4 eV per atom on average, and a compound carries its elements' errors in proportion.", "The states at the Fermi level are averaged over about 0.1 eV.", "A label such as Al1 counts that element's sites, in the structure's order.", "The formation energy is relative to hcp Y (ferromagnetic in r²SCAN, unlike the real metal; the moments lower that metal by about 40 meV per Y atom), fcc Rh and fcc Al.", "Our list of phases has no other structure of this formula, so none was compared."], "values": {"formation_energy_eV_per_atom": -0.865, "energy_above_hull_meV_per_atom": 89, "cohesive_energy_eV_per_atom": 5.07, "band_gap_eV": 0.0, "states_at_fermi_level_per_eV_per_atom": 0.42, "unenhanced_sommerfeld_coefficient_mJ_per_K2_per_mol_of_atoms": 0.99, "density_g_per_cm3": 5.89, "volume_Å3_per_atom": 15.54, "magnetic_order": "none", "dimensions_of_bonding": 3, "is_polar": false, "nearest_neighbours_Å": {"Rh–Al": 2.56, "Y–Al": 2.96}, "neighbours": {"Y": "12 Al (4 at 2.96 and 8 at 3.33 Å) and 8 Rh at 3.34 Å", "Rh": "8 Al (4 at 2.56 and 4 at 2.67 Å), 2 Rh at 2.71 Å and 2 Y at 3.34 Å [icosahedron]", "Al1": "4 Rh at 2.67 Å, 5 Al (1 at 2.72, 2 at 2.74 and 2 at 2.90 Å) and 1 Y at 2.96 Å", "Al2": "4 Rh at 2.56 Å, 6 Al (4 at 2.74 and 2 at 2.90 Å) and 2 Y at 3.33 Å [distorted icosahedron]"}, "lowest_mixture_of_other_formulas": [{"formula": "Y2Rh3Al9", "space_group": "Cmcm", "share_of_atoms": 0.538, "formation_energy_eV_per_atom": -0.894, "structure_is_from": "the Materials Project"}, {"formula": "RhAl", "space_group": "Pm-3m", "share_of_atoms": 0.282, "formation_energy_eV_per_atom": -1.167, "structure_is_from": "the Materials Project"}, {"formula": "Rh2Al5", "space_group": "P6_3/mmc", "share_of_atoms": 0.179, "formation_energy_eV_per_atom": -0.797, "structure_is_from": "the Materials Project"}], "energy_above_that_mixture_meV_per_atom": 89}, "structure": {"cell": {"a": 8.631, "c": 5.422}, "sites": [["Y", "2a", 0, 0, 0], ["Rh", "8f", 0.25, 0.25, 0.25], ["Al", "8i", 0.3425, 0, 0], ["Al", "8j", 0.2758, 0.5, 0]], "relaxed_in": "r²SCAN", "before_relaxation": {"source": "a calculated one from the Alexandria database", "space_group": "I4/mmm", "cell": {"a": 8.68, "c": 5.474}, "sites": [["Y", "2a", 0, 0, 0], ["Rh", "8f", 0.25, 0.25, 0.25], ["Al", "8i", 0.3427, 0, 0], ["Al", "8j", 0.2751, 0.5, 0]]}}, "notes_on_the_results": {"notes": ["No lower state came from starting with parallel spins."]}, "run_times": {"relaxation_and_ground_state": ["The learned potential PET-MAD, first guess at the structure, which DFT may not use (13 atoms): 14 s on 4 vCPUs (Intel Xeon).", "r²SCAN single point, 5 runs (13 atoms): from 5 s (45 k-points, spin-polarised) to 9 s (500 k-points) on 4 vCPUs, summing to 37 s.", "r²SCAN relaxation (13 atoms, 180 k-points, 4 steps): 6 s on 16 vCPUs (AMD EPYC).", "r²SCAN single point with band energies (13 atoms, 256 k-points, bands at 139 k-points): 11 s on 16 vCPUs (AMD EPYC).", "Together these used 7.9 vCPU-minutes."]}}